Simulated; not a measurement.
{"formula": "C8H14O8", "space_group": "P-1", "property": "band gap", "method": {"name": "HSE06, without phonons or spin–orbit coupling, but for the values that name the coupling", "program": "dft", "known_error": "In our tests on crystals of molecules or rare-gas atoms, HSE06's gap was 2 to 4.6 eV narrower than our G₀W₀'s and 3.8 narrower than one measured band gap, though 0.3 above one edge of absorption."}, "notes": ["HSE06's band edges were sought on its k-mesh, at points where the ground state's bands lie at or near their edges, and where its own levels pointed to a narrower gap. So a place that symmetry doesn't fix is usually taken from those bands, and is only rough.", "Coordinates of k are in the reciprocal axes of the conventional cell."], "values": {"band_gap_eV": 6.83, "gap_type": "indirect, but nearly direct", "valence_top_at": "near k = (0.09, 0.28, 0.31)", "conduction_bottom_at": "near k = (0.31, 0.32, −0.36)", "least_direct_gap_eV": 6.85, "least_direct_gap_at": "near k = (0.02, −0.41, 0.5)", "band_gap_with_spin_orbit_eV": 6.83}, "structure": {"cell": {"a": 7.716, "b": 7.961, "c": 9.113, "alpha": 95.5, "beta": 109.23, "gamma": 107.13}, "sites": [["C", "2i", 0.0595, 0.2976, 0.1344], ["C", "2i", 0.0631, 0.2694, 0.5458], ["C", "2i", 0.1157, 0.7812, 0.4121], ["C", "2i", 0.2532, 0.3437, 0.6949], ["C", "2i", 0.278, 0.9609, 0.2727], ["C", "2i", 0.2889, 0.197, 0.7853], ["C", "2i", 0.3803, 0.5056, 0.2272], ["C", "2i", 0.4219, 0.4255, 0.6407], ["H", "2i", -0.0052, 0.4018, 0.1359], ["H", "2i", 0.0177, 0.8181, 0.829], ["H", "2i", 0.0596, 0.2579, 0.0167], ["H", "2i", 0.057, 0.3737, 0.4769], ["H", "2i", 0.0639, 0.1525, 0.473], ["H", "2i", 0.2398, 0.042, 0.1865], ["H", "2i", 0.2717, 0.4605, 0.9041], ["H", "2i", 0.298, 0.8434, 0.2191], ["H", "2i", 0.3437, 0.9751, 0.768], ["H", "2i", 0.3268, 0.7133, 0.8205], ["H", "2i", 0.4105, 0.041, 0.3742], ["H", "2i", 0.3933, 0.5326, 0.5817], ["H", "2i", 0.4257, 0.3231, 0.5539], ["H", "2i", 0.4826, 0.1419, 0.0582], ["O", "2i", 0.1148, 0.9055, 0.3236], ["O", "2i", 0.2441, 0.7171, 0.4514], ["O", "2i", 0.2346, 0.479, 0.795], ["O", "2i", 0.2583, 0.3633, 0.2503], ["O", "2i", 0.2977, 0.2065, 0.9225], ["O", "2i", 0.3085, 0.0668, 0.7009], ["O", "2i", 0.3346, 0.5746, 0.1135], ["O", "2i", 0.3898, 0.8433, 0.8623]], "relaxed_in": "r²SCAN+rVV10", "starting_structure": "a measured one from the Crystallography Open Database"}, "ground_state": {"method": "r²SCAN+rVV10", "program": "dft", "energy_above_hull_meV_per_atom": 160, "band_gap_eV": 5.46, "magnetic_order": "none"}, "notes_on_the_results": {"notes": ["Spin–orbit coupling doesn't change the gap in r²SCAN on this structure, and so is taken not to change HSE06's.", "The remaining notes are on the crystal's structure and ground state.", "Its volume ends 9% smaller than in the measured structure from which it began. The calculation leaves out thermal and zero-point expansion."]}, "run_times": {"this_property": ["HSE06 single point with band energies (60 atoms, 12 k-points, bands at 9 k-points): 66 s on 16 vCPUs (Intel Xeon).", "r²SCAN single point, 2 runs (60 atoms): 9 s (3×3×3 k-mesh) and 12 s (80 k-points) on 16 vCPUs (AMD EPYC).", "r²SCAN single point with band energies, 3 runs (60 atoms, 3×3×3 k-mesh): from 11 s (bands at 45 k-points) to 19 s (bands at 108 k-points) on 16 vCPUs (AMD EPYC), summing to 42 s.", "r²SCAN+SOC single point with band energies (60 atoms, 3×3×3 k-mesh, with a search for the band edges over many further k-points): 35 s on 16 vCPUs (Intel Xeon).", "Together these used 44 vCPU-minutes.", "Of these, the runs added for a study of the band edges with spin–orbit coupling (methods run: r²SCAN, r²SCAN+SOC) used 26 vCPU-minutes.", "A calculation may also rest on runs that weren't added for it."]}}